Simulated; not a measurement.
{"material": "amorphous Mg₀.₆Ba₀.₄O₁ on Si", "family": "amorphous insulators on silicon, germanium and other cubic channels", "design": {"channel": "Si", "host": "Mg", "guest": "Ba", "share": 0.4, "nitrogen": 0}, "what": "one cell of amorphous Mg₀.₆Ba₀.₄O₁", "formula": "Ba22Mg33O55", "method": "Quenched from the melt with the learned potential PET-MAD, which also gave the vibrations, and relaxed with its cell in r²SCAN (our DFT code). The gap with vibrations is from one snapshot, so its difference from the gap at rest is noisy. A gap is at Γ. It passes over one filled level for every 20 anions, and up to as many empty ones that are spread over fewer than ten atoms. The optical permittivity is from r²SCAN in VASP.", "check_against_measurements": {"summary": "This method failed its check, against internal photoemission from one group on 12 channels and photoemission from seven groups on silicon. Between channels, a change in the insulator's conduction edge over the channel's valence edge was 0.68 eV off (root mean square), where 0.5 was allowed and predicting no change gives 0.70. A change of insulator was 0.69 eV off for electrons, against 0.64, and 0.87 for holes, against 0.92. Without silica, both were about twice as far off as predicting no change. Against internal photoemission, the conduction edges of insulators other than silica lay 0.5 eV too low on silicon, on average, and 0.5 eV too high on germanium. Barriers for holes were 0.7 eV too high on average, and Al₂O₃'s and HfO₂'s on silicon 0.9 to 2.3 eV too high. Nine of the alloy channels weren't compared, SiGe among them. The channel's gap, which the barrier for electrons subtracts, is unchecked, as are the density, the permittivity and the bonds.", "properties": {}}, "caveats": ["By our own rule, a cell is partly crystallised if its cations' strongest Bragg peak is over half a perfect crystal's. Glassy ones have 0.15 to 0.4 of it, and some lie between.", "The hybrid's gaps of these glasses can miss those of real films by about 2 eV either way. Silica's is 9.9 eV against a measured 8.9 (Afanas'ev and Stesmans, 2000)."], "quench_ps": 14.1, "partly_crystallised": false, "density_g_cm3": 4.079, "optical_permittivity_zz": 3.177, "gap_ev": {"r2scan": 2.549, "hse06": 3.46, "dielectric_dependent_pbe0": 4.715, "dielectric_dependent_pbe0_with_vibrations": 4.678}, "cations": {"Ba": {"anions_around": 5.091, "median_bond_angstrom": 2.691}, "Mg": {"anions_around": 4.182, "median_bond_angstrom": 1.994}}, "largest_force_left_ev_angstrom": 0.026, "structure_from_learned_potential": {"lattice_angstrom": [[12.424, 0.0, 0.0], [0.0, 12.424, 0.0], [0.0, 0.0, 12.424]], "sites_fractional": [["Ba", 0.7482, 0.2622, 0.9229], ["Mg", 0.3151, 0.7343, 0.3181], ["O", 0.2775, 0.0139, 0.2031], ["Mg", 0.278, 0.3416, 0.4715], ["O", 0.9292, 0.8394, 0.9123], ["Mg", 0.8181, 0.847, 0.02], ["O", 0.3995, 0.8579, 0.3587], ["O", 0.6327, 0.1918, 0.4118], ["Mg", 0.8937, 0.5372, 0.7352], ["O", 0.7833, 0.6863, 0.012], ["Mg", 0.073, 0.1349, 0.8641], ["O", 0.4364, 0.0975, 0.5826], ["Mg", 0.5156, 0.9777, 0.6625], ["Mg", 0.0795, 0.2549, 0.0768], ["O", 0.0747, 0.4203, 0.0334], ["Ba", 0.5134, 0.2341, 0.7227], ["Mg", 0.5435, 0.0772, 0.4766], ["Mg", 0.4244, 0.9711, 0.2534], ["Mg", 0.8905, 0.2784, 0.7245], ["Mg", 0.2958, 0.2647, 0.9501], ["Mg", 0.4301, 0.5822, 0.4002], ["O", 0.9224, 0.1611, 0.8223], ["Mg", 0.2333, 0.0529, 0.0485], ["Mg", 0.932, 0.6803, 0.9404], ["O", 0.2319, 0.2213, 0.1083], ["Ba", 0.5889, 0.3863, 0.437], ["O", 0.9917, 0.6529, 0.0849], ["Ba", 0.6431, 0.6307, 0.8704], ["O", 0.1315, 0.3937, 0.4559], ["Mg", 0.0832, 0.6178, 0.675], ["O", 0.1718, 0.0559, 0.7592], ["O", 0.4017, 0.3655, 0.0294], ["Mg", 0.3384, 0.1259, 0.4451], ["Ba", 0.5297, 0.9917, 0.9373], ["Mg", 0.6271, 0.9047, 0.1281], ["O", 0.009, 0.6254, 0.8143], ["Ba", 0.0079, 0.8813, 0.4813], ["Ba", 0.0931, 0.8554, 0.8075], ["O", 0.3065, 0.6504, 0.4612], ["O", 0.4247, 0.5827, 0.8564], ["O", 0.5515, 0.4109, 0.6223], ["Mg", 0.049, 0.4164, 0.5835], ["Ba", 0.3655, 0.7403, 0.9818], ["O", 0.4096, 0.6286, 0.2497], ["O", 0.1697, 0.4703, 0.6812], ["Mg", 0.9918, 0.3507, 0.919], ["Ba", 0.3174, 0.4692, 0.1804], ["O", 0.9665, 0.2874, 0.5929], ["Mg", 0.2834, 0.0738, 0.6424], ["O", 0.2497, 0.2304, 0.3536], ["Ba", 0.9108, 0.4156, 0.1884], ["Ba", 0.6025, 0.6494, 0.1858], ["O", 0.0389, 0.244, 0.2377], ["Ba", 0.8144, 0.9962, 0.7845], ["O", 0.6348, 0.8314, 0.2678], ["O", 0.3505, 0.1132, 0.9471], ["Ba", 0.4194, 0.2069, 0.1699], ["O", 0.3795, 0.9431, 0.7359], ["O", 0.763, 0.0156, 0.3402], ["O", 0.7269, 0.9714, 0.0182], ["O", 0.1695, 0.7945, 0.3203], ["Mg", 0.1298, 0.3455, 0.311], ["Ba", 0.7691, 0.625, 0.4892], ["O", 0.6127, 0.4153, 0.8657], ["Mg", 0.5493, 0.811, 0.4021], ["O", 0.9091, 0.2753, 0.0401], ["Mg", 0.627, 0.0825, 0.2925], ["O", 0.5668, 0.6517, 0.4349], ["Mg", 0.8582, 0.6785, 0.1565], ["Ba", 0.0826, 0.1612, 0.4902], ["O", 0.5933, 0.93, 0.5209], ["Mg", 0.4596, 0.4317, 0.901], ["Mg", 0.1008, 0.5533, 0.1108], ["O", 0.2304, 0.6214, 0.0644], ["O", 0.8893, 0.404, 0.8181], ["Ba", 0.3907, 0.5232, 0.6587], ["O", 0.4576, 0.0888, 0.3501], ["Ba", 0.3112, 0.8236, 0.564], ["Ba", 0.9157, 0.0738, 0.1638], ["O", 0.2353, 0.9075, 0.9616], ["Ba", 0.1987, 0.5082, 0.8889], ["O", 0.5452, 0.0345, 0.1625], ["Ba", 0.1109, 0.6049, 0.4164], ["O", 0.1121, 0.4868, 0.2495], ["O", 0.7436, 0.5667, 0.704], ["O", 0.0754, 0.0234, 0.314], ["O", 0.125, 0.7579, 0.6218], ["Mg", 0.7857, 0.8631, 0.2963], ["O", 0.3992, 0.4269, 0.4175], ["O", 0.9687, 0.5522, 0.5891], ["Mg", 0.2135, 0.9459, 0.3385], ["O", 0.8636, 0.0021, 0.5785], ["O", 0.2363, 0.0098, 0.4935], ["O", 0.139, 0.2828, 0.8685], ["O", 0.5471, 0.8013, 0.0385], ["Mg", 0.1693, 0.1392, 0.2415], ["O", 0.0775, 0.0907, 0.0237], ["O", 0.7344, 0.2731, 0.6941], ["Ba", 0.0932, 0.8319, 0.1265], ["O", 0.614, 0.0406, 0.7643], ["O", 0.8247, 0.8083, 0.4383], ["Ba", 0.8045, 0.185, 0.5128], ["O", 0.8737, 0.8393, 0.1716], ["Mg", 0.2187, 0.3144, 0.7276], ["O", 0.3516, 0.3508, 0.8082], ["Mg", 0.751, 0.937, 0.4904], ["O", 0.7956, 0.5798, 0.2604], ["Mg", 0.6789, 0.4224, 0.7181], ["Mg", 0.2911, 0.0037, 0.8492], ["O", 0.2599, 0.2338, 0.5928]]}, "structure_after_r2scan": {"lattice_angstrom": [[12.583, -0.007, 0.241], [-0.007, 12.437, 0.367], [0.241, 0.367, 12.249]], "sites_fractional": [["Ba", 0.7539, 0.2428, 0.9306], ["Mg", 0.3174, 0.7408, 0.318], ["O", 0.2858, 0.0231, 0.2116], ["Mg", 0.2815, 0.3375, 0.4695], ["O", 0.9285, 0.8395, 0.9055], ["Mg", 0.8199, 0.851, 0.0198], ["O", 0.4012, 0.8585, 0.3618], ["O", 0.6393, 0.1994, 0.4013], ["Mg", 0.8922, 0.5351, 0.7349], ["O", 0.7766, 0.6904, 0.0176], ["Mg", 0.0709, 0.1309, 0.8709], ["O", 0.4392, 0.1008, 0.5814], ["Mg", 0.5109, 0.9744, 0.6628], ["Mg", 0.0815, 0.2566, 0.076], ["O", 0.0714, 0.4229, 0.0284], ["Ba", 0.5168, 0.2323, 0.7193], ["Mg", 0.5495, 0.0828, 0.4752], ["Mg", 0.4315, 0.9756, 0.2535], ["Mg", 0.8894, 0.2735, 0.7229], ["Mg", 0.2924, 0.2644, 0.9496], ["Mg", 0.4271, 0.5819, 0.393], ["O", 0.9248, 0.1532, 0.8226], ["Mg", 0.2348, 0.0558, 0.057], ["Mg", 0.9251, 0.6798, 0.9406], ["O", 0.229, 0.2196, 0.1072], ["Ba", 0.5966, 0.394, 0.4208], ["O", 0.9826, 0.6493, 0.0872], ["Ba", 0.6449, 0.618, 0.873], ["O", 0.1407, 0.3959, 0.4584], ["Mg", 0.0808, 0.614, 0.6755], ["O", 0.1687, 0.0525, 0.7628], ["O", 0.3865, 0.372, 0.0255], ["Mg", 0.3435, 0.1206, 0.4415], ["Ba", 0.5235, 0.0032, 0.938], ["Mg", 0.6294, 0.9183, 0.1236], ["O", 0.9999, 0.6196, 0.8155], ["Ba", 0.0018, 0.8713, 0.478], ["Ba", 0.0973, 0.8511, 0.8061], ["O", 0.3069, 0.6469, 0.4622], ["O", 0.4339, 0.5837, 0.8477], ["O", 0.5665, 0.4135, 0.6133], ["Mg", 0.0506, 0.4152, 0.585], ["Ba", 0.3707, 0.7438, 0.9788], ["O", 0.4039, 0.6364, 0.2402], ["O", 0.1654, 0.4687, 0.6832], ["Mg", 0.992, 0.3546, 0.9159], ["Ba", 0.312, 0.4778, 0.179], ["O", 0.9641, 0.2881, 0.5856], ["Mg", 0.29, 0.0704, 0.6468], ["O", 0.2523, 0.2298, 0.3544], ["Ba", 0.9101, 0.4143, 0.1861], ["Ba", 0.6003, 0.6641, 0.1893], ["O", 0.0389, 0.2458, 0.2435], ["Ba", 0.8105, 0.995, 0.7839], ["O", 0.6324, 0.8428, 0.2678], ["O", 0.3456, 0.1149, 0.9401], ["Ba", 0.4125, 0.2158, 0.1749], ["O", 0.3733, 0.9397, 0.7402], ["O", 0.7621, 0.0192, 0.3355], ["O", 0.732, 0.9782, 0.0087], ["O", 0.1725, 0.7972, 0.3184], ["Mg", 0.1246, 0.3448, 0.3175], ["Ba", 0.7614, 0.6198, 0.489], ["O", 0.6112, 0.4001, 0.8679], ["Mg", 0.5481, 0.8151, 0.4064], ["O", 0.9112, 0.2712, 0.0436], ["Mg", 0.6298, 0.0894, 0.2855], ["O", 0.5589, 0.6525, 0.4314], ["Mg", 0.8513, 0.6763, 0.1628], ["Ba", 0.0863, 0.147, 0.5177], ["O", 0.5913, 0.9296, 0.5218], ["Mg", 0.4596, 0.4281, 0.8942], ["Mg", 0.0953, 0.5536, 0.103], ["O", 0.2235, 0.6259, 0.0527], ["O", 0.8867, 0.3954, 0.8141], ["Ba", 0.4033, 0.5221, 0.6476], ["O", 0.4668, 0.089, 0.3485], ["Ba", 0.3123, 0.8167, 0.5684], ["Ba", 0.9215, 0.0765, 0.1736], ["O", 0.236, 0.9056, 0.9759], ["Ba", 0.2085, 0.5069, 0.8848], ["O", 0.5512, 0.0505, 0.1542], ["Ba", 0.1156, 0.6025, 0.4137], ["O", 0.1072, 0.4865, 0.2472], ["O", 0.7438, 0.5641, 0.707], ["O", 0.0786, 0.0239, 0.3303], ["O", 0.1254, 0.7578, 0.624], ["Mg", 0.7803, 0.8676, 0.2962], ["O", 0.4045, 0.4246, 0.4091], ["O", 0.9714, 0.5527, 0.5865], ["Mg", 0.2158, 0.9461, 0.3436], ["O", 0.8641, 0.0018, 0.5719], ["O", 0.2448, 0.0048, 0.4994], ["O", 0.1376, 0.2797, 0.8732], ["O", 0.5401, 0.8191, 0.0455], ["Mg", 0.1682, 0.1424, 0.2502], ["O", 0.0799, 0.0858, 0.0338], ["O", 0.7367, 0.265, 0.6963], ["Ba", 0.0921, 0.8268, 0.1238], ["O", 0.6103, 0.035, 0.7561], ["O", 0.8159, 0.8074, 0.4406], ["Ba", 0.8074, 0.1881, 0.5073], ["O", 0.8717, 0.8373, 0.1728], ["Mg", 0.221, 0.3153, 0.7285], ["O", 0.3535, 0.3535, 0.8015], ["Mg", 0.7496, 0.9383, 0.4915], ["O", 0.7846, 0.5703, 0.2689], ["Mg", 0.6841, 0.4151, 0.7188], ["Mg", 0.2856, 0.0026, 0.8554], ["O", 0.2607, 0.2315, 0.5992]]}, "run_times": ["r²SCAN and HSE06 on the channel's crystal in our DFT code (8 atoms): 26 s on 16 vCPUs (Intel Xeon).", "melt, quench and vibrations of the glass with PET-MAD, 6 runs (110 atoms): 2,483 to 2,905 s each on 4 vCPUs (AMD EPYC).", "r²SCAN relaxation of the glass in our DFT code, 6 runs (110 atoms): 106 to 374 s each on 16 vCPUs (AMD EPYC, Intel Xeon).", "levels of the glass in our DFT code, once with HSE06 and twice with dielectric-dependent PBE0, 6 runs (110 atoms): 576 to 788 s each on 16 vCPUs (AMD EPYC, Intel Xeon).", "melt and quench of the insulator on the channel with PET-MAD, 10 runs (224 atoms): 533 to 1,401 s each on 16 vCPUs (AMD EPYC, Intel Xeon).", "r²SCAN relaxation of the stack in our DFT code, 10 runs (224 atoms): 156 to 349 s each on 16 vCPUs (AMD EPYC, Intel Xeon)."]}